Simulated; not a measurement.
{"material": "monolayer ZrS₂ on Re(10-10)", "family": "contacts to monolayer semiconductors", "design": {"channel": "ZrS2", "contact": "Re", "face": "(10-10)"}, "system": "monolayer ZrS₂ on Re(10-10)", "channel": "ZrS₂", "contact": "Re", "contact_structure": "hcp", "contact_face": "(10-10)", "method": "One unstrained sheet on a slab of the contact, relaxed in r²SCAN+rVV10 by our DFT code, with 0.1 eV of Gaussian smearing, from a structure that the learned potential PET-MAD had chosen and relaxed. The free sheet's HSE06 band edges, with spin–orbit shifts from r²SCAN in VASP, are placed by the electrostatic potential at the sheet's innermost atoms. The values are the cells' weighted mean.", "check_against_measurements": {"summary": "Against published spectra of 18 monolayers on clean conductors (such as those of Bruix et al.), hole barriers were 0.20 eV off (root mean square, and 0.64 at worst), and the change from one channel to another 0.13 eV off, while three monolayer transistors' electron barriers (Xing et al. and Liu et al.) were 0.16 to 0.63 eV under the calculated ones. The change from one contact to another is much less sure: in those spectra it was 0.23 eV off, no better than predicting no change (0.20), and in devices, mostly of thicker flakes that were calculated as one sheet, it was 0.34 eV off against 0.42, a gain that rests on one laboratory's series, with only 5 of 14 large calculated changes measured at half their size or more. One more measured contact gave no result, as its relaxation didn't settle. A later comparison, with one spectrum each of MoSSe, WSSe, PtTe₂, phosphorene, arsenene and PbI₂ (such as that of Sakano et al.), was worse: their hole barriers were 0.38 eV off (0.73 for phosphorene), and a change of channel 0.41 eV, against 0.73 for predicting none. Beyond those, only the dichalcogenides of Mo and W, PtSe₂, InSe and GaSe were compared. The other properties, the metallic compounds and most of the other contacts weren't.", "properties": {"electron barrier": {"bar": "missed, with an error of 0.23 eV in a change of contact in spectra, against 0.20 for predicting no change, though it met the bar in devices and, over all the spectra, for a change of channel", "least_change_taken_as_resolved": "0.45 eV"}, "hole barrier": {"bar": "missed, with an error of 0.23 eV in a change of contact in spectra, against 0.20 for predicting no change, though it met the bar in devices and, over all the spectra, for a change of channel", "least_change_taken_as_resolved": "0.45 eV"}}, "failed": {"a barrier's change between two contacts, against spectra": "an error in a change of 0.23 eV, against a bar of 0.40 and 0.20 for predicting no change, though it beat that against devices"}}, "limits": "This is an ideal, clean and static contact to an undoped sheet, unlike a metal that is evaporated straight onto one. The free sheet's edges are moved rigidly, which leaves out the contact's screening of the gap and the mixing of their states. Barriers read from transistors can be far lower. Only pure Fe, Co and Ni have spin, and no charge density wave is looked for, though a contact's free top layer can relax into one. The sheet can shift one thin slab's work function by up to about 0.3 eV.", "caution": "Some of these results are doubtful; see the notes after them.", "definitions": "The electron barrier is the sheet's conduction edge less the Fermi level, and the hole barrier the Fermi level less its valence edge. The spacing is between the two facing planes of atoms. The work of separation parts the two without letting either relax.", "free_sheet": {"structure": "1T", "lattice_A": [3.678, 3.678], "ionisation_energy_eV": 7.059, "electron_affinity_eV": 5.073}, "values": {"electron_barrier_eV": 0.745, "hole_barrier_eV": 1.241, "work_function_of_slab_underside_eV": 4.827, "vacuum_level_change_on_adding_sheet_eV": 0.409, "rigid_work_of_separation_J_per_m2": 2.906, "spacing_between_outer_planes_A": 1.604}, "cells": [{"contact_thickness": "8 planes", "contact_strains": [0.0419, 0.0199], "area_A2": 117.16, "weight": 0.5, "values": {"electron_barrier_eV": 0.749, "hole_barrier_eV": 1.237, "work_function_of_slab_underside_eV": 4.831, "vacuum_level_change_on_adding_sheet_eV": 0.409, "rigid_work_of_separation_J_per_m2": 2.947, "spacing_between_outer_planes_A": 1.602}, "largest_force_eV_per_A": 0.034, "structure_from_learned_potential": {"cell_A": [[-7.356, 0.0, 0.0], [-1.839, -15.927, 0.0], [0.0, 0.0, 26.865]], "symbols": ["Zr", "S", "S", "Zr", "S", "S", "Zr", "S", "S", "Zr", "S", "S", "Zr", "S", "S", "Zr", "S", "S", "Zr", "S", "S", "Zr", "S", "S", "Zr", "S", "S", "Zr", "S", "S", "Re", "Re", "Re", "Re", "Re", "Re", "Re", "Re", "Re", "Re", "Re", "Re", "Re", "Re", "Re", "Re", "Re", "Re", "Re", "Re", "Re", "Re", "Re", "Re", "Re", "Re", "Re", "Re", "Re", "Re", "Re", "Re", "Re", "Re", "Re", "Re", "Re", "Re", "Re", "Re", "Re", "Re", "Re", "Re", "Re", "Re", "Re", "Re", "Re", "Re", "Re", "Re", "Re", "Re", "Re", "Re", "Re", "Re", "Re", "Re", "Re", "Re", "Re", "Re", "Re", "Re", "Re", "Re", "Re", "Re", "Re", "Re"], "positions_A": [[-7.737, -15.596, 17.2], [-7.239, -13.305, 18.661], [-5.926, -14.247, 15.969], [-4.003, -15.507, 17.206], [-3.526, -13.285, 18.592], [-2.15, -14.079, 15.946], [-5.336, -12.128, 17.406], [-5.382, -10.214, 19.156], [-3.366, -10.776, 15.967], [-7.355, -8.976, 18.266], [-7.496, -7.092, 19.865], [-5.875, -7.663, 16.783], [-1.511, -12.037, 17.306], [-1.981, -10.219, 19.064], [0.494, -10.471, 16.036], [-3.752, -8.824, 17.673], [-3.586, -6.787, 19.147], [-1.744, -7.909, 16.229], [-5.87, -5.903, 18.585], [-5.848, -3.502, 19.406], [-4.399, -5.127, 15.821], [-2.364, -5.536, 17.16], [-2.587, -3.69, 18.912], [-0.029, -4.841, 16.768], [-4.435, -2.662, 17.276], [-4.059, -0.561, 18.666], [-2.312, -1.924, 16.152], [-0.487, -2.706, 18.157], [-0.357, -0.325, 18.9], [0.626, -1.904, 16.011], [-1.283, -10.703, 14.528], [-4.052, -14.187, 14.544], [-0.616, -5.326, 14.563], [-3.404, -8.812, 14.604], [-6.378, -12.368, 14.619], [0.062, -0.034, 14.598], [-2.892, -3.59, 14.646], [-5.64, -7.012, 14.542], [-4.999, -1.703, 14.521], [-8.866, -13.253, 13.782], [-2.487, -0.915, 13.874], [-8.271, -7.935, 13.829], [-3.849, -11.5, 13.776], [-6.635, -15.068, 13.8], [-7.624, -2.723, 13.795], [-3.13, -6.186, 13.803], [-6.048, -9.669, 13.817], [-5.412, -4.402, 13.775], [-7.458, -11.503, 12.277], [-2.963, -15.042, 12.277], [-6.845, -6.194, 12.277], [-2.35, -9.733, 12.277], [-5.211, -13.272, 12.277], [-6.232, -0.885, 12.277], [-1.737, -4.424, 12.277], [-4.598, -7.963, 12.277], [-3.985, -2.654, 12.277], [-7.765, -14.157, 11.549], [-1.43, -1.77, 11.549], [-7.152, -8.848, 11.549], [-2.656, -12.388, 11.549], [-5.517, -15.927, 11.549], [-6.539, -3.539, 11.549], [-2.043, -7.078, 11.549], [-4.904, -10.618, 11.549], [-4.291, -5.309, 11.549], [-6.334, -12.388, 9.9], [-1.839, -15.927, 9.9], [-5.722, -7.078, 9.9], [-1.226, -10.618, 9.9], [-4.087, -14.157, 9.9], [-5.108, -1.77, 9.9], [-0.613, -5.309, 9.9], [-3.474, -8.848, 9.9], [-2.861, -3.539, 9.9], [-6.641, -15.042, 9.136], [-0.306, -2.654, 9.136], [-6.028, -9.733, 9.136], [-1.532, -13.272, 9.136], [-2.554, -0.885, 9.136], [-5.415, -4.424, 9.136], [-0.92, -7.963, 9.136], [-3.78, -11.503, 9.136], [-3.167, -6.194, 9.136], [-5.211, -13.272, 7.569], [-6.232, -0.885, 7.569], [-4.598, -7.963, 7.569], [-7.458, -11.503, 7.569], [-2.963, -15.042, 7.569], [-3.985, -2.654, 7.569], [-6.845, -6.194, 7.569], [-2.35, -9.733, 7.569], [-1.737, -4.424, 7.569], [-5.517, -15.927, 7.0], [-6.539, -3.539, 7.0], [-4.904, -10.618, 7.0], [-7.765, -14.157, 7.0], [-1.43, -1.77, 7.0], [-4.291, -5.309, 7.0], [-7.152, -8.848, 7.0], [-2.656, -12.388, 7.0], [-2.043, -7.078, 7.0]]}, "structure_after_dft": {"cell_A": [[-7.356, 0.0, 0.0], [-1.839, -15.927, 0.0], [0.0, 0.0, 26.865]], "symbols": ["Zr", "S", "S", "Zr", "S", "S", "Zr", "S", "S", "Zr", "S", "S", "Zr", "S", "S", "Zr", "S", "S", "Zr", "S", "S", "Zr", "S", "S", "Zr", "S", "S", "Zr", "S", "S", "Re", "Re", "Re", "Re", "Re", "Re", "Re", "Re", "Re", "Re", "Re", "Re", "Re", "Re", "Re", "Re", "Re", "Re", "Re", "Re", "Re", "Re", "Re", "Re", "Re", "Re", "Re", "Re", "Re", "Re", "Re", "Re", "Re", "Re", "Re", "Re", "Re", "Re", "Re", "Re", "Re", "Re", "Re", "Re", "Re", "Re", "Re", "Re", "Re", "Re", "Re", "Re", "Re", "Re", "Re", "Re", "Re", "Re", "Re", "Re", "Re", "Re", "Re", "Re", "Re", "Re", "Re", "Re", "Re", "Re", "Re", "Re"], "positions_A": [[-7.788, -15.608, 17.212], [-7.255, -13.336, 18.662], [-5.909, -14.268, 15.958], [-4.089, -15.422, 17.396], [-3.525, -13.231, 18.628], [-2.167, -14.12, 15.927], [-5.374, -12.126, 17.417], [-5.394, -10.198, 19.138], [-3.35, -10.797, 15.931], [-7.357, -8.992, 18.22], [-7.533, -7.068, 19.784], [-5.921, -7.616, 16.749], [-1.483, -12.055, 17.28], [-2.014, -10.196, 18.975], [0.514, -10.489, 16.0], [-3.8, -8.829, 17.618], [-3.636, -6.827, 19.107], [-1.745, -7.907, 16.222], [-5.88, -5.853, 18.562], [-5.99, -3.465, 19.345], [-4.394, -5.016, 15.861], [-2.356, -5.553, 17.167], [-2.665, -3.725, 18.928], [-0.051, -4.835, 16.736], [-4.483, -2.614, 17.279], [-4.127, -0.539, 18.739], [-2.429, -1.781, 16.147], [-0.647, -2.688, 18.042], [-0.406, -0.342, 18.922], [0.614, -1.889, 15.996], [-1.3, -10.708, 14.514], [-4.065, -14.18, 14.522], [-0.641, -5.328, 14.54], [-3.402, -8.814, 14.575], [-6.363, -12.379, 14.614], [0.047, -0.037, 14.545], [-2.89, -3.543, 14.61], [-5.651, -6.995, 14.51], [-5.013, -1.689, 14.524], [-8.878, -13.241, 13.783], [-2.487, -0.913, 13.829], [-8.28, -7.926, 13.826], [-3.847, -11.513, 13.766], [-6.636, -15.065, 13.791], [-7.639, -2.718, 13.795], [-3.146, -6.173, 13.815], [-6.045, -9.663, 13.8], [-5.415, -4.416, 13.767], [-7.458, -11.503, 12.274], [-2.963, -15.042, 12.274], [-6.845, -6.194, 12.274], [-2.35, -9.733, 12.274], [-5.211, -13.272, 12.274], [-6.232, -0.885, 12.274], [-1.737, -4.424, 12.274], [-4.598, -7.963, 12.274], [-3.985, -2.654, 12.274], [-7.765, -14.157, 11.535], [-1.43, -1.77, 11.535], [-7.152, -8.848, 11.535], [-2.656, -12.388, 11.535], [-5.517, -15.927, 11.535], [-6.539, -3.539, 11.535], [-2.043, -7.078, 11.535], [-4.904, -10.618, 11.535], [-4.291, -5.309, 11.535], [-6.334, -12.388, 9.905], [-1.839, -15.927, 9.905], [-5.722, -7.078, 9.905], [-1.226, -10.618, 9.905], [-4.087, -14.157, 9.905], [-5.108, -1.77, 9.905], [-0.613, -5.309, 9.905], [-3.474, -8.848, 9.905], [-2.861, -3.539, 9.905], [-6.641, -15.042, 9.186], [-0.306, -2.654, 9.186], [-6.028, -9.733, 9.186], [-1.532, -13.272, 9.186], [-2.554, -0.885, 9.186], [-5.415, -4.424, 9.186], [-0.92, -7.963, 9.186], [-3.78, -11.503, 9.186], [-3.167, -6.194, 9.186], [-5.211, -13.272, 7.6], [-6.232, -0.885, 7.6], [-4.598, -7.963, 7.6], [-7.458, -11.503, 7.6], [-2.963, -15.042, 7.6], [-3.985, -2.654, 7.6], [-6.845, -6.194, 7.6], [-2.35, -9.733, 7.6], [-1.737, -4.424, 7.6], [-5.517, -15.927, 7.011], [-6.539, -3.539, 7.011], [-4.904, -10.618, 7.011], [-7.765, -14.157, 7.011], [-1.43, -1.77, 7.011], [-4.291, -5.309, 7.011], [-7.152, -8.848, 7.011], [-2.656, -12.388, 7.011], [-2.043, -7.078, 7.011]]}}, {"contact_thickness": "10 planes", "contact_strains": [0.0419, 0.0199], "area_A2": 117.16, "weight": 0.5, "values": {"electron_barrier_eV": 0.741, "hole_barrier_eV": 1.245, "work_function_of_slab_underside_eV": 4.822, "vacuum_level_change_on_adding_sheet_eV": 0.409, "rigid_work_of_separation_J_per_m2": 2.865, "spacing_between_outer_planes_A": 1.605}, "largest_force_eV_per_A": 0.029, "structure_from_learned_potential": {"cell_A": [[-7.356, 0.0, 0.0], [-1.839, -15.927, 0.0], [0.0, 0.0, 29.233]], "symbols": ["Zr", "S", "S", "Zr", "S", "S", "Zr", "S", "S", "Zr", "S", "S", "Zr", "S", "S", "Zr", "S", "S", "Zr", "S", "S", "Zr", "S", "S", "Zr", "S", "S", "Zr", "S", "S", "Re", "Re", "Re", "Re", "Re", "Re", "Re", "Re", "Re", "Re", "Re", "Re", "Re", "Re", "Re", "Re", "Re", "Re", "Re", "Re", "Re", "Re", "Re", "Re", "Re", "Re", "Re", "Re", "Re", "Re", "Re", "Re", "Re", "Re", "Re", "Re", "Re", "Re", "Re", "Re", "Re", "Re", "Re", "Re", "Re", "Re", "Re", "Re", "Re", "Re", "Re", "Re", "Re", "Re", "Re", "Re", "Re", "Re", "Re", "Re", "Re", "Re", "Re", "Re", "Re", "Re", "Re", "Re", "Re", "Re", "Re", "Re", "Re", "Re", "Re", "Re", "Re", "Re", "Re", "Re", "Re", "Re", "Re", "Re", "Re", "Re", "Re", "Re", "Re", "Re"], "positions_A": [[-13.608, -13.736, 19.555], [-13.135, -11.516, 20.95], [-11.754, -12.302, 18.298], [-9.989, -13.826, 19.552], [-9.489, -11.535, 21.018], [-8.178, -12.478, 18.322], [-11.123, -10.266, 19.672], [-11.587, -8.446, 21.421], [-9.105, -8.7, 18.387], [-13.356, -7.056, 20.02], [-13.18, -5.018, 21.49], [-11.338, -6.142, 18.582], [-7.587, -10.359, 19.76], [-7.627, -8.444, 21.506], [-5.612, -9.01, 18.318], [-9.602, -7.207, 20.619], [-9.723, -5.335, 22.233], [-8.123, -5.892, 19.137], [-11.97, -3.765, 19.493], [-12.195, -1.923, 21.251], [-9.629, -3.074, 19.124], [-8.112, -4.137, 20.942], [-8.098, -1.733, 21.76], [-6.654, -3.361, 18.163], [-10.092, -0.938, 20.508], [-9.964, 1.444, 21.249], [-8.982, -0.138, 18.359], [-6.687, -0.891, 19.626], [-6.309, 1.209, 21.016], [-4.564, -0.153, 18.501], [-1.269, -10.598, 16.971], [-4.026, -14.189, 16.953], [-0.53, -5.242, 16.896], [-3.532, -8.936, 16.884], [-6.302, -12.417, 16.899], [0.113, 0.071, 16.875], [-2.864, -3.558, 16.919], [-5.648, -7.042, 16.958], [-5.141, -1.82, 16.998], [-8.884, -13.298, 16.152], [-2.512, -0.957, 16.145], [-8.296, -7.897, 16.168], [-3.758, -11.483, 16.132], [-6.573, -15.071, 16.226], [-7.663, -2.629, 16.127], [-3.161, -6.165, 16.181], [-6.098, -9.728, 16.128], [-5.375, -4.415, 16.157], [-7.458, -11.503, 14.63], [-2.963, -15.042, 14.63], [-6.845, -6.194, 14.63], [-2.35, -9.733, 14.63], [-5.211, -13.272, 14.63], [-6.232, -0.885, 14.63], [-1.737, -4.424, 14.63], [-4.598, -7.963, 14.63], [-3.985, -2.654, 14.63], [-7.765, -14.157, 13.875], [-1.43, -1.77, 13.875], [-7.152, -8.848, 13.875], [-2.656, -12.388, 13.875], [-5.517, -15.927, 13.875], [-6.539, -3.539, 13.875], [-2.043, -7.078, 13.875], [-4.904, -10.618, 13.875], [-4.291, -5.309, 13.875], [-6.334, -12.388, 12.263], [-1.839, -15.927, 12.263], [-5.722, -7.078, 12.263], [-1.226, -10.618, 12.263], [-4.087, -14.157, 12.263], [-5.108, -1.77, 12.263], [-0.613, -5.309, 12.263], [-3.474, -8.848, 12.263], [-2.861, -3.539, 12.263], [-6.641, -15.042, 11.525], [-0.306, -2.654, 11.525], [-6.028, -9.733, 11.525], [-1.532, -13.272, 11.525], [-2.554, -0.885, 11.525], [-5.415, -4.424, 11.525], [-0.92, -7.963, 11.525], [-3.78, -11.503, 11.525], [-3.167, -6.194, 11.525], [-5.211, -13.272, 9.914], [-6.232, -0.885, 9.914], [-4.598, -7.963, 9.914], [-7.458, -11.503, 9.914], [-2.963, -15.042, 9.914], [-3.985, -2.654, 9.914], [-6.845, -6.194, 9.914], [-2.35, -9.733, 9.914], [-1.737, -4.424, 9.914], [-5.517, -15.927, 9.142], [-6.539, -3.539, 9.142], [-4.904, -10.618, 9.142], [-7.765, -14.157, 9.142], [-1.43, -1.77, 9.142], [-4.291, -5.309, 9.142], [-7.152, -8.848, 9.142], [-2.656, -12.388, 9.142], [-2.043, -7.078, 9.142], [-4.087, -14.157, 7.568], [-5.108, -1.77, 7.568], [-3.474, -8.848, 7.568], [-6.334, -12.388, 7.568], [-1.839, -15.927, 7.568], [-2.861, -3.539, 7.568], [-5.722, -7.078, 7.568], [-1.226, -10.618, 7.568], [-0.613, -5.309, 7.568], [-2.554, -0.885, 7.0], [-5.415, -4.424, 7.0], [-3.78, -11.503, 7.0], [-6.641, -15.042, 7.0], [-0.306, -2.654, 7.0], [-3.167, -6.194, 7.0], [-6.028, -9.733, 7.0], [-1.532, -13.272, 7.0], [-0.92, -7.963, 7.0]]}, "structure_after_dft": {"cell_A": [[-7.356, 0.0, 0.0], [-1.839, -15.927, 0.0], [0.0, 0.0, 29.233]], "symbols": ["Zr", "S", "S", "Zr", "S", "S", "Zr", "S", "S", "Zr", "S", "S", "Zr", "S", "S", "Zr", "S", "S", "Zr", "S", "S", "Zr", "S", "S", "Zr", "S", "S", "Zr", "S", "S", "Re", "Re", "Re", "Re", "Re", "Re", "Re", "Re", "Re", "Re", "Re", "Re", "Re", "Re", "Re", "Re", "Re", "Re", "Re", "Re", "Re", "Re", "Re", "Re", "Re", "Re", "Re", "Re", "Re", "Re", "Re", "Re", "Re", "Re", "Re", "Re", "Re", "Re", "Re", "Re", "Re", "Re", "Re", "Re", "Re", "Re", "Re", "Re", "Re", "Re", "Re", "Re", "Re", "Re", "Re", "Re", "Re", "Re", "Re", "Re", "Re", "Re", "Re", "Re", "Re", "Re", "Re", "Re", "Re", "Re", "Re", "Re", "Re", "Re", "Re", "Re", "Re", "Re", "Re", "Re", "Re", "Re", "Re", "Re", "Re", "Re", "Re", "Re", "Re", "Re"], "positions_A": [[-13.703, -13.639, 19.76], [-13.135, -11.458, 20.988], [-11.771, -12.342, 18.272], [-10.029, -13.836, 19.552], [-9.503, -11.565, 21.001], [-8.153, -12.502, 18.305], [-11.106, -10.283, 19.651], [-11.627, -8.418, 21.332], [-9.088, -8.718, 18.339], [-13.412, -7.066, 19.953], [-13.244, -5.061, 21.45], [-11.349, -6.142, 18.569], [-7.616, -10.351, 19.75], [-7.647, -8.43, 21.482], [-5.603, -9.033, 18.281], [-9.609, -7.228, 20.562], [-9.795, -5.295, 22.118], [-8.174, -5.844, 19.094], [-11.959, -3.786, 19.519], [-12.268, -1.954, 21.27], [-9.656, -3.059, 19.082], [-8.129, -4.085, 20.909], [-8.237, -1.697, 21.687], [-6.639, -3.247, 18.208], [-10.25, -0.909, 20.388], [-10.007, 1.433, 21.268], [-8.991, -0.115, 18.34], [-6.728, -0.844, 19.622], [-6.378, 1.229, 21.091], [-4.672, -0.007, 18.492], [-1.253, -10.612, 16.95], [-4.042, -14.194, 16.888], [-0.539, -5.224, 16.858], [-3.547, -8.939, 16.858], [-6.311, -12.408, 16.865], [0.096, 0.083, 16.867], [-2.886, -3.556, 16.886], [-5.648, -7.044, 16.917], [-5.138, -1.773, 16.95], [-8.883, -13.291, 16.133], [-2.524, -0.949, 16.137], [-8.292, -7.888, 16.145], [-3.769, -11.47, 16.125], [-6.572, -15.07, 16.171], [-7.662, -2.644, 16.113], [-3.167, -6.151, 16.171], [-6.096, -9.74, 16.109], [-5.389, -4.4, 16.154], [-7.458, -11.503, 14.613], [-2.963, -15.042, 14.613], [-6.845, -6.194, 14.613], [-2.35, -9.733, 14.613], [-5.211, -13.272, 14.613], [-6.232, -0.885, 14.613], [-1.737, -4.424, 14.613], [-4.598, -7.963, 14.613], [-3.985, -2.654, 14.613], [-7.765, -14.157, 13.87], [-1.43, -1.77, 13.87], [-7.152, -8.848, 13.87], [-2.656, -12.388, 13.87], [-5.517, -15.927, 13.87], [-6.539, -3.539, 13.87], [-2.043, -7.078, 13.87], [-4.904, -10.618, 13.87], [-4.291, -5.309, 13.87], [-6.334, -12.388, 12.267], [-1.839, -15.927, 12.267], [-5.722, -7.078, 12.267], [-1.226, -10.618, 12.267], [-4.087, -14.157, 12.267], [-5.108, -1.77, 12.267], [-0.613, -5.309, 12.267], [-3.474, -8.848, 12.267], [-2.861, -3.539, 12.267], [-6.641, -15.042, 11.533], [-0.306, -2.654, 11.533], [-6.028, -9.733, 11.533], [-1.532, -13.272, 11.533], [-2.554, -0.885, 11.533], [-5.415, -4.424, 11.533], [-0.92, -7.963, 11.533], [-3.78, -11.503, 11.533], [-3.167, -6.194, 11.533], [-5.211, -13.272, 9.914], [-6.232, -0.885, 9.914], [-4.598, -7.963, 9.914], [-7.458, -11.503, 9.914], [-2.963, -15.042, 9.914], [-3.985, -2.654, 9.914], [-6.845, -6.194, 9.914], [-2.35, -9.733, 9.914], [-1.737, -4.424, 9.914], [-5.517, -15.927, 9.2], [-6.539, -3.539, 9.2], [-4.904, -10.618, 9.2], [-7.765, -14.157, 9.2], [-1.43, -1.77, 9.2], [-4.291, -5.309, 9.2], [-7.152, -8.848, 9.2], [-2.656, -12.388, 9.2], [-2.043, -7.078, 9.2], [-4.087, -14.157, 7.609], [-5.108, -1.77, 7.609], [-3.474, -8.848, 7.609], [-6.334, -12.388, 7.609], [-1.839, -15.927, 7.609], [-2.861, -3.539, 7.609], [-5.722, -7.078, 7.609], [-1.226, -10.618, 7.609], [-0.613, -5.309, 7.609], [-2.554, -0.885, 7.019], [-5.415, -4.424, 7.019], [-3.78, -11.503, 7.019], [-6.641, -15.042, 7.019], [-0.306, -2.654, 7.019], [-3.167, -6.194, 7.019], [-6.028, -9.733, 7.019], [-1.532, -13.272, 7.019], [-0.92, -7.963, 7.019]]}}], "notes_on_the_results": {"notes": ["in the first cell, the atoms of the sheet's lowest plane lie from 1.31 to 2.20 Å over the contact's top plane, and the barriers are means over places that differ by up to 0.57 eV", "in the second cell, the atoms of the sheet's lowest plane lie from 1.32 to 2.20 Å over the contact's top plane, and the barriers are means over places that differ by up to 0.55 eV", "a bond in the sheet has changed by over 10%, so the barriers only say where the free sheet's edges would lie"]}, "run_times": ["starting structure from the learned potential PET-MAD, 2 runs (102 to 120 atoms): 65 to 125 s each on 16 vCPUs (AMD EPYC, Intel Xeon).", "r²SCAN+rVV10 relaxation in our DFT code, 2 runs (102 to 120 atoms): 612 to 1,202 s each on 60 vCPUs (AMD EPYC).", "r²SCAN+rVV10 single point in our DFT code, 2 runs (102 to 120 atoms): 178 to 185 s each on 60 vCPUs (AMD EPYC).", "r²SCAN+rVV10 single points on the whole and its two parts in our DFT code, 2 runs (102 to 120 atoms): 209 to 404 s each on 60 vCPUs (AMD EPYC)."]}